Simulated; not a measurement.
{"formula": "Sr3Si2As4", "space_group": "C2/c", "property": "vacancy", "of": {"defect": "As vacancy", "site": ["As", "8f", 0.245, 0.4334, 0.2523], "charge": 0}, "method": {"name": "r²SCAN+rVV10 supercell, relaxed in a fixed cell", "program": "dft", "known_error": "In 25 pure metals the vacancy's energy was 0.3 eV from the measured one on average and up to 1.1 eV off, and five vacancies other than O's in compounds with a gap were 0.2 to 1.1 eV too low; no alloy or metallic compound was checked, and of magnetic compounds only two oxides, whose O vacancies were 0.3 and 0.9 eV too high."}, "notes": ["It is in a supercell of 72 atoms that repeats every 12.5 Å.", "In the compound the chemical potential of As is at most its element's, and wherever it is lower, the vacancy costs less by as much.", "This functional tends to spread electrons that may really be localised, with a distortion and a deep level, and no starting structure was made to localise a single one.", "Only the neutral defect was calculated, though in a crystal with a gap a charged one may cost less.", "An element's sites are numbered in the order in which the structure lists them.", "The remaining notes are on the crystal's structure and ground state.", "The gap in r²SCAN+rVV10 is typically 20 to 30% too narrow, by our tests."], "caution": "Some of these results are doubtful; see the notes after them.", "structure": {"cell": {"a": 9.197, "b": 16.824, "c": 7.373, "beta": 122.49}, "sites": [["Sr", "4e", 0, 0.0582, 0.25], ["Sr", "4e", 0, 0.5655, 0.25], ["Sr", "4e", 0, 0.8136, 0.25], ["Si", "8f", 0.1514, 0.3209, 0.3441], ["As", "8f", 0.245, 0.4334, 0.2523], ["As", "8f", 0.2467, 0.1968, 0.2816]], "relaxed_in": "r²SCAN+rVV10", "starting_structure": "a measured one from the Crystallography Open Database"}, "values": {"formation_energy_with_its_atom_put_in_its_element_eV": 2.94, "the_same_with_no_atom_moved_eV": 3.17, "element_as": "grey As (space group R-3m)", "change_of_net_moment_muB": null}, "ground_state": {"method": "r²SCAN+rVV10", "program": "dft", "energy_above_hull_meV_per_atom": 0, "magnetic_order": "none"}, "notes_on_the_results": {"notes": ["Of the sites that DFT relaxed, the cheapest is As1.", "Relaxing moves the nearest atom, Si, by 0.22 Å inwards.", "It has no moment in this cell, where both spins share an odd number of electrons equally, though a lone vacancy would have at least one unpaired. The crystal's gap in r²SCAN+rVV10 is 1.17 eV, and the vacancy leaves 1.0 electrons in the conduction band or near it. Electrons or holes crowd the band of so small a cell, and an estimate of that, 0.13 eV, has been taken off the energy. Even so, the vacancy's energy can lie 0.5 eV from a lone one's.", "A learned potential (PET-OMat) gave DFT its first guesses, and found no other low minimum by pushing the atoms around this vacancy. Also relaxed: As2, 0.10 eV higher (its largest move is Sr's 0.26 Å and its highest filled level lies about 0.8 eV above the valence band)."]}, "run_times": {"this_property": ["The learned potential PET-OMat, relaxations of a supercell with a vacancy (71 atoms, 2 defect positions): 52 s on 16 vCPUs (Intel Xeon).", "r²SCAN+rVV10 relaxation in a fixed cell, 4 runs (4 k-points): from 37 s (72 atoms, 5 steps) to 74 s (71 atoms, spin-polarised, 5 steps) on 16 vCPUs (AMD EPYC), summing to 3.7 min.", "r²SCAN+rVV10 single point, 9 runs: from 10 s (18 atoms, 48 k-points) to 1.9 min (71 atoms, 12 k-points, spin-polarised) on 16 vCPUs (AMD EPYC), summing to 7.3 min.", "r²SCAN+rVV10 single point (18 atoms, 16 k-points): 16 s on 4 vCPUs (AMD EPYC).", "Together these used 3.2 vCPU-hours.", "Its runs, timed or not, include those on the perfect crystal, but not any shared ones behind its element's energy."]}}